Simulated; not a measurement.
{"film": "Ir", "face": "Ir(111)", "precursor": "Ir(CH2CHCH2)3", "co_reactants": ["CH3CH2I", "H2"], "about": "A calculated cycle of thermal atomic layer deposition (ALD), in growth on one face of the film itself, so it says nothing of nucleation on another material. Its values are calculated, and use a measurement only where they say so. The precursor and the process may never have been tried, and volatility wasn't calculated. * marks an adsorbed species, (g) a gas and (s) a solid. Formulas show which atoms are joined, and no multiple bonds.", "caveat": "In rev-vdW-DF2's tests of this slab with Cl, CO and an adatom, a finer k-mesh than the energies' moved an energy of adsorption by up to 0.02 eV (1.0%), a wider cell (where the site was the same) by 0.05 eV (2.3%), and more held layers by 0.06 eV (2.9%), where the percentages are of those energies' mean size.", "series": ["Thermal ALD on Ir(111) with CH3CH2I and then H2, in which the metal's precursor changes", "Thermal ALD on Ir(111) from Ir(CH2CHCH2)3, in which the co-reactant changes", "Thermal ALD from Ir(CH2CHCH2)3 and CH3CH2I and then H2, in which the film or its face changes"], "conditions": "Ir(CH2CHCH2)3 at 10 Pa for 2 s, then CH3CH2I at 100 Pa for 10 s, then H2 at 100 Pa for 10 s, each followed by 5 s in vacuum.", "method": {"slab": "The slab was cut from the crystal at rev-vdW-DF2's lattice (a = 3.859 Å), and is 11.1 Å thick, with its lowest 67% of atoms held.", "dft": "Plane-wave PAW DFT in our DFT code. Each adsorbed fragment and each step was calculated alone on a slab about 11 to 14 Å wide. Learned potentials proposed poses and paths, and rev-vdW-DF2 gave the structures and the adsorbates' harmonic vibrations. r²SCAN+rVV10, optB88-vdW and RPBE are single points on those. optB88-vdW is close kin to rev-vdW-DF2, so their agreement shows little. RPBE has no dispersion, and can leave a molecule unbound on those structures, which acts as a false barrier to its landing, so its kinetics means little for bulky precursors.", "network": "The steps were listed by rule: the loss of each ligand, the scissions of small fragments, chosen transfers of H and of ligands, and the ways to volatile products. A step outside that list may be faster. A metal complex or silane that any of our cycles doses is taken only in the pose in which it lands, even where a step makes it on the face. Some have a form that is lower by 0.2 to about 2 eV, so such a step can be far too slow. A larger ligand breaks down only by the one or two routes that a rough search with the learned potential PET-MAD found easiest, and takes H in one order. That choice matters: for one Ru precursor, adding other cycles' carbon fragments cut the growth 7 to 600 times, and the precursor's own deposition thousands of times.", "rates": "Harmonic transition-state theory, on the adsorbates' own modes less a saddle's lowest, with those under 50 cm⁻¹ raised to that, and ideal gases with their full entropy. There's no tunnelling, and equivalent paths count once. Diffusion and a molecule's landing in its adsorbed state are assumed to have no barrier. An atom joins or leaves a solid, with no barrier, as a bare adatom. On a flat face a lone one usually lies well above the solid, so the last ligand may leave more easily at a real step or island. A metal atom can also do so with one of the face's O, as at a kink, and in a further run with one halogen. Either can give etching, which may or may not be real. Where DFT's layers of a compound film's own elements, or of Al or Zn, gather into islands, atoms also pass straight between those and the solids, which can speed etching as well as growth, though a step's values are a lone adatom's. Other atoms first have to leave theirs.", "simulation": "Our own mean-field rate equations, with 15 sites a nm² and nothing fitted to measurements, ran from the clean face for up to 100 cycles. Residues can go on building up for thousands, so even a growth that isn't marked as still changing may later fall, or stop. By-products never return, one with a metal, Si or B but no C or H leaves no faster than its vapour pressure in that functional allows (where it isn't also a reactant, and the calculated solids and 100 Pa of O2 can make it up; RPBE's is often many powers of ten above the others', and can give false etching), and the face keeps its structure. In a cycle, residues stay on top and block the face, and a solid that their chemical potentials favour is only noted. The precursor was also run by itself, on the steps that all its cycles on this face share, and once more with its metal's carbides, nitrides, oxides and phosphides free to grow and one atomic layer of the film within reach. Any carbon of its own can also become graphite, with no barrier, in a third such run, and in no other. In those three its own O, and its N except on a nitride, are crowded as its other fragments are. No other solid has a surface of its own, so the model can miss the growth of an oxide that ends a real window. The cycles ended sooner only where they repeated exactly, or were very slow to integrate. Any others are marked as still changing if their deposit varied by over 5% plus 0.005 atoms a nm² in the last 30, unless they swing. A swing's mean can depend on the time steps. Bare foreign adatoms that are under 1e-20 a site name no solid, unless the face also holds islands of them, or bare carbon chains.", "crowding": "A fragment's binding weakens as in DFT's layers of it, or of one with the same two or more atoms other than H, and steeply beyond the densest, which a small cell can make too sharp for a large ligand. Any other, and NH3, is raised by the layer's spreading pressure times its van der Waals footprint, and if it's volatile by at most its binding. Any attraction in DFT's layers is left out, unless single atoms gather into islands. A gas with a calculated vapour pressure counts as volatile above 1e-4 Pa, a sharp switch that can itself start or stop the growth. Only this cycle's own layers lend their curves, so another cycle on this face may crowd the same fragment differently. A molecule that may lie on top of the layer takes almost no room, so one that evaporates slowly can pile up past a layer. A metal complex's saddle is raised as its reactants are, and any other by the mean of its two sides. There are no hydrogen bonds between unlike species, so NH3 and H2O are hindered too much. In 5678 of our rev-vdW-DF2 calculations of a fragment or a saddle in a layer of another, made after this rule was chosen, the mean rise was 0.52 eV, and 0.80 eV by this rule, whose mean error was 0.50 eV (77% of the rises' mean size). 40% of those layers were of O, CO, Cl or F, and 75% on pure metals. A full layer can jam, since a step's products need their whole size in it, which can give a false lack of growth. Growth can be very sensitive to those sizes: making one residue 7% smaller cut one cycle's a hundredfold, and giving fragments that differ only in H their own sizes, in place of one, moved some onsets by over 200 K, in several functionals alike. The model also assumes that H crowds only H, that bare metal atoms crowd only each other, that a co-reactant's own O, N, halogen, Si, B, Al or Zn species crowd only each other (but for O beside a halide or oxide precursor), and that all the rest crowd each other. In DFT's layers those groups do crowd each other. The assumption stands in for a real layer's defects and for reactions on top of it, so the groups' amounts can add up to more than a real face holds. One further run has a single group. Where a layer was calculated in two cells, and its lone fragment binds more strongly in the wider one than in the narrower, that gain is left out, as is any smaller repulsion."}, "checks_against_measurements": ["This model missed our pass mark against published processes (70% of each outcome right, and temperatures within 50 K, better than guessing their median and 75% in order). So did an earlier version, whose cases guided its changes. It ran at its own doses, on flat faces, and is fitted to no case, but wasn't built blind to any. Growth counted, self-limited or not, at any temperature that the paper tried, unless one foreign solid stayed favoured. The figures are rev-vdW-DF2's. Its new cases are too few for a pass. Of 6 processes that grew the metal, it grew it in 3, but all of those are just old cases with one more dose. In 6 that grew an oxide or a nitride, it grew no metal, but nothing else either. For 7 precursors, its temperatures of decomposition were a mean 219 K from the published ones (42% of the absolute temperature; +162 K with its sign), or 120 K (23%; +40 K) if their carbon can become graphite, against 85 K for guessing their median. Many of the published ones are only upper bounds, and one is disputed. On the old cases, which are no test of the changes, it grew the metal in 19 of the 24 that did (RPBE in 4, and rev-vdW-DF2 in 2 if every adsorbate crowds every other), and wrongly in 3 of the 11 that didn't. It was off by 78 K (16%; +58 K) in 18 lowest reported temperatures of growth, against 47 K for guessing, and by 267 K (50%; +255 K) in 8 of decomposition, or 126 K (24%; +37 K) with graphite, against 86 K. Temperatures outside 50 to 650 °C count as those ends, and without graphite 9 of the 15 precursors didn't decompose below 650 °C. Most of the processes that grew the metal burn the ligands of Ru, Rh or Ir, and none confirms the model's growth from a chloride, or of a silicide or an aluminide.", "Against the tabulated enthalpies of 26 whole reactions of 12 precursors (halides, carbonyls and RuO₄), for each molecule of precursor, the mean absolute error was 1.57 eV (47% of the mean size) in rev-vdW-DF2, 1.59 (47%) in r²SCAN+rVV10, 1.94 (57%) in optB88-vdW and 1.76 (52%) in RPBE. Every one was too far uphill in every method, so the methods' spread doesn't show this error. VASP repeated three of them in all but RPBE, and was a further 0.05 to 0.36 eV uphill (2% to 13% of the error). In rev-vdW-DF2, 93 differences between them of over 0.3 eV (5.1 on average) were 15% off, and 95% had the right sign. So rev-vdW-DF2 missed our pass mark (0.5 eV and 15%). For 3 that burn two precursors' ligands, the mean absolute error was 5.53 eV (8.9% of the mean size) in rev-vdW-DF2, 4.46 (7.1%) in r²SCAN+rVV10, 5.67 (9.1%) in optB88-vdW and 4.88 (7.8%) in RPBE. So rev-vdW-DF2 missed our pass mark (the same).", "Against 15 barriers of small molecules on Ru, Rh, Ir and NiAl, derived from measurements (three are those of functionals that match molecular beams, one of them RPBE), the mean absolute error was 0.41 eV (46% of the mean size) in rev-vdW-DF2, 0.50 (55%) in r²SCAN+rVV10, 0.35 (39%) in optB88-vdW and 0.16 (18%) in RPBE. On average rev-vdW-DF2 put the 7 from the gas 0.56 eV (77%) too low, the 5 splittings on the surface 0.29 eV (31%) too low and the 3 recombinations 0.28 eV (22%) too high. In rev-vdW-DF2, 29 differences between them of over 0.2 eV (0.87 on average) were 58% off, and 86% had the right sign. So rev-vdW-DF2 missed our pass mark (0.2 eV and 25%, with differences under 50% off and 85% right in sign). RPBE met it. Trends between faces are barely tested. No measured case had a halogen, a precursor or a large ligand, or was on Mo or a silicide.", "Against 9 binding energies of H, O and small molecules on Ru, Rh and Ir, derived from measurements, the mean absolute error was 0.33 eV (29% of the mean size) in rev-vdW-DF2, 0.49 (43%) in r²SCAN+rVV10, 0.33 (29%) in optB88-vdW and 0.29 (25%) in RPBE. In rev-vdW-DF2, all of them were too strong. RPBE's error is mostly that of NH₃ and two alkanes, which it binds too weakly or not at all. In rev-vdW-DF2, 7 differences between them of over 0.2 eV (0.61 on average) were 25% off, and 100% had the right sign. So rev-vdW-DF2 missed our pass mark (0.2 eV and 25%, with differences under 50% off and 85% right in sign). Trends between faces are barely tested. No measured case had a halogen, a precursor or a large ligand, or was on Mo or a compound."], "this_network": {"fragments": 47, "steps": {"with a saddle": 60, "with an estimated top": 4, "dropped, since a fragment of theirs falls apart by itself": 3}, "layers": 8}, "how_steps_are_given": "Each functional's list is the reaction energy and the barrier (electronic, in eV), and log10 of the rate constant per second at 200, 300 and 400 °C. All are for the bare face, and count from reactants that lie apart, so crowding changes them. A rate is the constant times each reactant's coverage, and a landing's is for one site at its dose's pressure. The bonds and the prefactor are rev-vdW-DF2's, and the prefactor goes with the electronic barrier at 300 °C. The lists of fastest steps rank only scissions, chosen transfers and desorption, and not additions or most other reverse steps, which may be faster.", "cycle": {"simulation": "rev-vdW-DF2's at 250 °C", "outcome": "self-limited growth, with solid C favoured", "its last cycle's balance for each Ir atom, to two figures, without traces but with side reactions, which an endless supply of gas can make huge": "Ir(CH2CHCH2)3(g) + 67 CH3CH2I(g) → Ir(s) + 0.12 CH2CCH2(g) + 68 C2H4(g) + 22 H2(g) + 30 I2(g) + 6.7 CH4(g) + 6.5 HI(g)", "doubt": "For its gases to leave at 250 °C, the model's crowding has to weaken their binding: I2's by at least 2.2 eV. On a real face they may stay, or react in another way.", "route": "One closed route along that cycle's net flows, for one unit of Ir. Others run beside it, so its net reaction needn't be the balance. On balance this route takes up no CH3CH2I.", "net": {"reaction": "Ir(CH2CHCH2)3(g) + 3/2 H2(g) → Ir(s) + 9/2 C2H4(g)", "electronic energy, and free energy at 200, 300 and 400 °C with each gas at 1 bar, in eV": {"rev-vdW-DF2": [-0.16, -1.95, -2.33, -2.7], "r²SCAN+rVV10": [-0.05, -1.84, -2.22, -2.59], "optB88-vdW": [-0.27, -2.05, -2.43, -2.8], "RPBE": [-0.84, -2.62, -3.0, -3.38]}, "agreement": "The functionals agree on the sign at 300 °C, where they differ by up to 0.78 eV, or 31% of its mean size.", "by_other_methods": {"about": "Enthalpy at 298 K, partly from measurement. The gases and the solid's free atoms are in each method, in Gaussians, with rev-vdW-DF2's vibrations. The atoms condense by their elements' measured enthalpies of sublimation (CRC Handbook, 2000), and a compound forms from its elements in rev-vdW-DF2. It has no spin–orbit coupling, whose lowering of a heavy atom would put deposition further downhill. No rate or simulation uses it. Against the tabulated enthalpies of 12 reductions of gaseous halides and oxides by H₂, the mean absolute error was 0.46 eV (20% of the mean size) in ωB97M-V, 0.55 (23%) in ωB97M(2) and 0.35 (15%) in CCSD(T). So ωB97M-V missed our pass mark (0.5 eV and 15%). On the 26 reactions by which the slabs' methods were checked, the mean absolute error was 0.72 eV (21% of the mean size) in ωB97M-V, 0.85 (25%) in ωB97M(2) and 0.32 (9.4%) in CCSD(T). On the 3 that burn ligands, the mean absolute error was 1.68 eV (2.7% of the mean size) in ωB97M-V, 1.68 (2.7%) in ωB97M(2) and 0.32 (2.1%) in CCSD(T) (on the 1 that gave a value). No scored case had Rh or Ir.", "enthalpy_at_25_°C_eV": {"CCSD(T)": 0.03, "ωB97M-V": -0.17, "ωB97M(2)": 0.7}}}, "doses": [{"dose": "Ir(CH2CHCH2)3", "sum": "Ir(CH2CHCH2)3(g) + 3 CH* + 3/2 C* → Ir(s) + 9/2 CHCHC* + 9/2 H2(g)", "steps": [{"step": "Ir(CH2CHCH2)3(g) → Ir(CH2CHCH2)3*", "rev-vdW-DF2": [-1.47, 0.0, 3.7, 3.6, 3.6], "r²SCAN+rVV10": [-1.8, 0.0, 3.7, 3.6, 3.6], "optB88-vdW": [-1.54, 0.0, 3.7, 3.6, 3.6], "RPBE": [0.05, 0.05, -2.1, -1.9, -1.8]}, {"step": "Ir(CH2CHCH2)3* → Ir(CH2CHCH2)2* + CH2CHCH2*", "note": "Its top isn't a converged saddle, but is held where a learned potential's was.", "rev-vdW-DF2": [-3.04, 0.26, 10.5, 10.9, 11.2], "r²SCAN+rVV10": [-3.44, 0.1, 12.3, 12.3, 12.4], "optB88-vdW": [-2.91, 0.38, 9.3, 9.9, 10.3], "RPBE": [-2.09, 1.09, 1.7, 3.6, 5.0], "log10_prefactor": 13.2}, {"step": "Ir(CH2CHCH2)2* → Ir(CH2CHCH2)(CH2CHCH)* + H*", "rev-vdW-DF2": [-0.34, 0.4, 9.6, 10.1, 10.5], "r²SCAN+rVV10": [-0.47, 0.34, 10.3, 10.7, 11.0], "optB88-vdW": [-0.29, 0.51, 8.4, 9.2, 9.7], "RPBE": [-0.25, 0.5, 8.5, 9.2, 9.8], "bonds_at_the_saddle": "C–H 1.48 Å", "log10_prefactor": 13.7}, {"step": "Ir(CH2CHCH2)(CH2CHCH)* → Ir(CH2CHCH2)* + CH2CHCH*", "rev-vdW-DF2": [0.07, 0.47, 8.6, 9.5, 10.1], "r²SCAN+rVV10": [0.1, 0.56, 7.7, 8.7, 9.5], "optB88-vdW": [0.12, 0.48, 8.5, 9.4, 10.1], "RPBE": [-0.21, 0.3, 10.5, 11.1, 11.5], "bonds_at_the_saddle": "Ir–C 2.75 Å", "log10_prefactor": 13.7}, {"step": "Ir(CH2CHCH2)* → Ir(CH2CCH2)* + H*", "rev-vdW-DF2": [0.36, 0.97, 3.1, 4.7, 5.8], "r²SCAN+rVV10": [0.31, 0.95, 3.4, 4.9, 5.9], "optB88-vdW": [0.42, 1.07, 2.0, 3.7, 5.0], "RPBE": [0.82, 1.42, -1.7, 0.7, 2.4], "bonds_at_the_saddle": "C–H 1.49 Å", "log10_prefactor": 13.2}, {"step": "Ir(CH2CCH2)* → Ir* + CH2CCH2*", "rev-vdW-DF2": [0.14, 0.57, 6.7, 7.7, 8.5], "r²SCAN+rVV10": [0.12, 0.61, 6.2, 7.4, 8.2], "optB88-vdW": [0.17, 0.56, 6.7, 7.8, 8.5], "RPBE": [0.26, 0.69, 5.4, 6.7, 7.6], "bonds_at_the_saddle": "Ir–C 2.68 Å", "log10_prefactor": 12.7}, {"step": "CH2CHCH2* → CH2CCH2* + H*", "rev-vdW-DF2": [-0.05, 0.4, 9.6, 10.1, 10.5], "r²SCAN+rVV10": [-0.11, 0.35, 10.1, 10.6, 10.9], "optB88-vdW": [0.02, 0.51, 8.5, 9.2, 9.7], "RPBE": [0.02, 0.49, 8.7, 9.4, 9.8], "bonds_at_the_saddle": "C–H 1.49 Å", "log10_prefactor": 13.6}, {"step": "CH2CCH2* → CH2CCH* + H*", "times": "2", "rev-vdW-DF2": [-0.16, 0.41, 9.6, 10.2, 10.6], "r²SCAN+rVV10": [-0.2, 0.37, 10.0, 10.5, 10.8], "optB88-vdW": [-0.1, 0.5, 8.6, 9.3, 9.8], "RPBE": [-0.1, 0.47, 8.9, 9.6, 10.1], "bonds_at_the_saddle": "C–H 1.45 Å", "log10_prefactor": 13.7}, {"step": "CH2CHCH* → CH2CHC* + H*", "rev-vdW-DF2": [-0.2, 0.31, 10.7, 11.1, 11.4], "r²SCAN+rVV10": [-0.25, 0.27, 11.2, 11.5, 11.8], "optB88-vdW": [-0.16, 0.38, 10.0, 10.6, 11.0], "RPBE": [-0.17, 0.35, 10.4, 10.9, 11.2], "bonds_at_the_saddle": "C–H 1.50 Å", "log10_prefactor": 13.9}, {"step": "CH2CCH* → CH2C* + CH*", "times": "2", "rev-vdW-DF2": [-0.63, 0.81, 4.8, 6.3, 7.3], "r²SCAN+rVV10": [-0.77, 0.75, 5.4, 6.8, 7.7], "optB88-vdW": [-0.58, 0.85, 4.3, 5.9, 7.0], "RPBE": [-0.63, 0.81, 4.8, 6.3, 7.3], "bonds_at_the_saddle": "C–C 2.22 Å", "log10_prefactor": 13.4}, {"step": "CH2CHC* → CHCHC* + H*", "rev-vdW-DF2": [0.11, 0.71, 6.8, 7.9, 8.7], "r²SCAN+rVV10": [0.0, 0.63, 7.6, 8.6, 9.3], "optB88-vdW": [0.18, 0.81, 5.6, 7.0, 7.9], "RPBE": [0.2, 0.8, 5.8, 7.1, 8.0], "bonds_at_the_saddle": "C–H 1.46 Å", "log10_prefactor": 14.1}, {"step": "CH2C* → CHC* + H*", "times": "2", "rev-vdW-DF2": [0.66, 1.44, -0.1, 2.3, 4.0], "r²SCAN+rVV10": [0.58, 1.46, -0.4, 2.0, 3.8], "optB88-vdW": [0.72, 1.5, -0.8, 1.7, 3.5], "RPBE": [0.75, 1.55, -1.3, 1.3, 3.1], "bonds_at_the_saddle": "C–H 1.60 Å", "log10_prefactor": 14.9}, {"step": "CH* + C* → CHC*", "times": "3/2", "rev-vdW-DF2": [0.72, 1.44, -2.3, 0.4, 2.3], "r²SCAN+rVV10": [0.79, 1.53, -3.2, -0.4, 1.6], "optB88-vdW": [0.68, 1.41, -2.0, 0.6, 2.5], "RPBE": [0.65, 1.41, -2.0, 0.7, 2.5], "bonds_at_the_saddle": "C–C 2.29 Å", "log10_prefactor": 13.0}, {"step": "CHC* + CH* → CHCHC*", "times": "7/2", "rev-vdW-DF2": [0.0, 1.27, -0.5, 1.8, 3.4], "r²SCAN+rVV10": [0.08, 1.4, -1.9, 0.7, 2.5], "optB88-vdW": [-0.05, 1.25, -0.3, 2.0, 3.6], "RPBE": [-0.01, 1.27, -0.6, 1.8, 3.4], "bonds_at_the_saddle": "C–C 2.00 Å", "log10_prefactor": 13.0}, {"step": "2 H* → H2*", "times": "9/2", "rev-vdW-DF2": [0.96, 1.01, 4.0, 6.0, 7.3], "r²SCAN+rVV10": [1.18, 1.19, 2.2, 4.4, 6.0], "optB88-vdW": [0.88, 0.95, 4.7, 6.5, 7.8], "RPBE": [0.77, 0.93, 4.9, 6.7, 7.9], "bonds_at_the_saddle": "H–H 0.76 Å", "log10_prefactor": 14.9}, {"step": "H2* → H2(g)", "times": "9/2", "rev-vdW-DF2": [0.05, 0.05, 11.1, 11.0, 11.0], "r²SCAN+rVV10": [0.06, 0.06, 11.0, 10.9, 10.9], "optB88-vdW": [0.06, 0.06, 11.0, 10.9, 10.9], "RPBE": [-0.02, 0.0, 11.8, 11.6, 11.5], "log10_prefactor": 11.4}, {"step": "Ir* → Ir(s)", "reaction_energy_eV": {"rev-vdW-DF2": -1.83, "r²SCAN+rVV10": -1.93, "optB88-vdW": -1.73, "RPBE": -1.72}}]}, {"dose": "H2", "sum": "9/2 CHCHC* + 6 H2(g) → 9/2 C2H4(g) + 3 CH* + 3/2 C*", "steps": [{"step": "H2(g) → H2*", "times": "6", "rev-vdW-DF2": [-0.05, 0.0, 5.8, 5.7, 5.7], "r²SCAN+rVV10": [-0.06, 0.0, 5.8, 5.7, 5.7], "optB88-vdW": [-0.06, 0.0, 5.8, 5.7, 5.7], "RPBE": [0.02, 0.02, 5.8, 5.7, 5.7]}, {"step": "H2* → 2 H*", "times": "6", "rev-vdW-DF2": [-0.96, 0.06, 10.7, 10.8, 10.9], "r²SCAN+rVV10": [-1.18, 0.0, 11.3, 11.3, 11.3], "optB88-vdW": [-0.88, 0.07, 10.6, 10.7, 10.8], "RPBE": [-0.77, 0.16, 9.6, 9.9, 10.1], "bonds_at_the_saddle": "H–H 0.76 Å", "log10_prefactor": 11.3}, {"step": "CHCHC* + H* → CH2CHC*", "times": "9/2", "rev-vdW-DF2": [-0.11, 0.59, 6.6, 7.7, 8.4], "r²SCAN+rVV10": [0.0, 0.63, 6.2, 7.4, 8.2], "optB88-vdW": [-0.18, 0.63, 6.2, 7.3, 8.2], "RPBE": [-0.2, 0.6, 6.5, 7.6, 8.4], "bonds_at_the_saddle": "C–H 1.46 Å", "log10_prefactor": 12.9}, {"step": "CH2CHC* + H* → CH2CHCH*", "times": "9/2", "rev-vdW-DF2": [0.2, 0.51, 7.6, 8.5, 9.2], "r²SCAN+rVV10": [0.25, 0.52, 7.5, 8.5, 9.1], "optB88-vdW": [0.16, 0.54, 7.3, 8.3, 9.0], "RPBE": [0.17, 0.51, 7.6, 8.5, 9.2], "bonds_at_the_saddle": "C–H 1.50 Å", "log10_prefactor": 13.0}, {"step": "CH2CHCH* + H* → CH2CHCH2*", "times": "9/2", "rev-vdW-DF2": [0.1, 0.58, 6.6, 7.7, 8.5], "r²SCAN+rVV10": [0.18, 0.61, 6.3, 7.4, 8.2], "optB88-vdW": [0.02, 0.6, 6.3, 7.5, 8.3], "RPBE": [0.01, 0.58, 6.6, 7.7, 8.4], "bonds_at_the_saddle": "C–H 1.47 Å", "log10_prefactor": 12.8}, {"step": "CH2CHCH2* → CH2CCH2* + H*", "times": "9/2", "values": "as above"}, {"step": "CH2CCH2* → CH2CCH* + H*", "times": "9/2", "values": "as above"}, {"step": "CH2CCH* → CH2C* + CH*", "times": "9/2", "values": "as above"}, {"step": "CH* → C* + H*", "times": "3/2", "rev-vdW-DF2": [0.47, 1.1, 2.6, 4.5, 5.8], "r²SCAN+rVV10": [0.37, 1.05, 3.2, 4.9, 6.2], "optB88-vdW": [0.5, 1.17, 1.9, 3.9, 5.3], "RPBE": [0.54, 1.17, 1.9, 3.9, 5.3], "bonds_at_the_saddle": "C–H 1.53 Å", "log10_prefactor": 14.2}, {"step": "CH2C* + H* → CH2CH*", "times": "9/2", "rev-vdW-DF2": [0.45, 0.62, 6.2, 7.3, 8.1], "r²SCAN+rVV10": [0.6, 0.64, 5.5, 6.8, 7.7], "optB88-vdW": [0.39, 0.65, 6.0, 7.1, 8.0], "RPBE": [0.42, 0.62, 6.3, 7.4, 8.2], "bonds_at_the_saddle": "C–H 1.39 Å", "log10_prefactor": 12.8}, {"step": "CH2CH* + H* → C2H4*", "times": "9/2", "rev-vdW-DF2": [0.17, 0.45, 8.0, 8.8, 9.4], "r²SCAN+rVV10": [0.25, 0.45, 8.0, 8.8, 9.4], "optB88-vdW": [0.08, 0.48, 7.6, 8.5, 9.2], "RPBE": [0.06, 0.45, 8.0, 8.8, 9.4], "bonds_at_the_saddle": "C–H 1.48 Å", "log10_prefactor": 12.7}, {"step": "C2H4* → C2H4(g)", "times": "9/2", "rev-vdW-DF2": [1.39, 1.39, 2.7, 5.1, 6.8], "r²SCAN+rVV10": [1.6, 1.6, 0.4, 3.2, 5.2], "optB88-vdW": [1.35, 1.35, 3.1, 5.5, 7.1], "RPBE": [0.61, 0.61, 11.0, 12.0, 12.7], "log10_prefactor": 17.3}]}]}, "competing_reactions": {"fastest_steps_of_each_reactant_and_ligand": {"Ir(CH2CHCH2)3*": [{"step": "Ir(CH2CHCH2)3* → Ir(CH2CHCH2)2* + CH2CHCH2*", "values": "as above"}, {"step": "Ir(CH2CHCH2)3* → Ir(CH2CHCH2)2(CH2CCH2)* + H*", "rev-vdW-DF2": [-2.81, 0.48, 9.4, 10.1, 10.7], "r²SCAN+rVV10": [-3.15, 0.42, 10.0, 10.6, 11.1], "optB88-vdW": [-2.63, 0.5, 9.1, 9.9, 10.5], "RPBE": [-1.61, 0.49, 9.2, 10.0, 10.5], "bonds_at_the_saddle": "C–H 1.83 Å", "log10_prefactor": 14.3}, {"step": "Ir(CH2CHCH2)3* → Ir(CH2CHCH2)2(CH2CHCH)* + H*", "rev-vdW-DF2": [-2.65, 0.33, 9.6, 10.1, 10.5], "r²SCAN+rVV10": [-3.02, 0.24, 10.6, 10.9, 11.2], "optB88-vdW": [-2.44, 0.4, 8.8, 9.5, 10.0], "RPBE": [-1.4, 0.85, 4.1, 5.6, 6.6], "bonds_at_the_saddle": "C–H 1.40 Å", "log10_prefactor": 13.0}, {"step": "Ir(CH2CHCH2)3* → Ir(CH2CHCH2)3(g)", "rev-vdW-DF2": [1.47, 1.47, 2.5, 5.2, 7.1], "r²SCAN+rVV10": [1.8, 1.8, -1.0, 2.3, 4.6], "optB88-vdW": [1.54, 1.54, 1.8, 4.6, 6.6], "RPBE": [-0.05, 0.0, 13.0, 13.1, 13.1], "log10_prefactor": 18.1}], "CH3CH2I*": [{"step": "CH3CH2I* → C2H5* + I*", "note": "In DFT further bonds parted beyond its top.", "rev-vdW-DF2": [-1.28, 0.21, 11.5, 11.7, 11.9], "r²SCAN+rVV10": [-1.45, 0.22, 11.3, 11.6, 11.8], "optB88-vdW": [-1.26, 0.23, 11.2, 11.5, 11.7], "RPBE": [-1.07, 0.28, 10.7, 11.1, 11.3], "bonds_at_the_saddle": "C–I 2.57 Å", "log10_prefactor": 13.5}, {"step": "CH3CH2I* → CH2CH2I* + H*", "note": "In DFT further bonds parted beyond its top.", "rev-vdW-DF2": [-0.15, 0.22, 11.4, 11.6, 11.8], "r²SCAN+rVV10": [-0.26, 0.23, 11.3, 11.6, 11.8], "optB88-vdW": [-0.14, 0.24, 11.2, 11.5, 11.7], "RPBE": [0.1, 0.29, 10.6, 11.0, 11.3], "bonds_at_the_saddle": "C–H 1.19 Å", "log10_prefactor": 13.5}, {"step": "CH3CH2I* → CH3CH2I(g)", "rev-vdW-DF2": [1.17, 1.17, 4.3, 6.4, 7.8], "r²SCAN+rVV10": [1.42, 1.42, 1.7, 4.2, 5.9], "optB88-vdW": [1.13, 1.13, 4.8, 6.7, 8.1], "RPBE": [0.15, 0.15, 13.0, 13.1, 13.1], "log10_prefactor": 16.7}], "H2*": [{"step": "H2* → H2(g)", "values": "as above"}, {"step": "H2* → 2 H*", "values": "as above"}], "CH2CHCH2*": [{"step": "CH2CHCH2* → CH2CCH2* + H*", "values": "as above"}, {"step": "CH2CHCH2* → CH2CHCH* + H*", "rev-vdW-DF2": [-0.1, 0.47, 8.6, 9.2, 9.7], "r²SCAN+rVV10": [-0.18, 0.43, 9.0, 9.6, 10.0], "optB88-vdW": [-0.02, 0.59, 7.3, 8.2, 8.8], "RPBE": [-0.01, 0.57, 7.5, 8.3, 8.9], "bonds_at_the_saddle": "C–H 1.47 Å", "log10_prefactor": 13.3}]}, "the_precursor_alone": {"about": "One dose and purge of the precursor on the clean face at 400 °C, in rev-vdW-DF2's simulation.", "gases_given_off_less_taken_up_per_nm2": {"H2(g)": 6.5, "Ir(CH2CHCH2)3(g)": -1.4, "C2H2(g)": 1.1}, "left_on_each_nm2": {"CHCHC*": 2.8, "C*": 0.86, "CH*": 0.49, "C2*": 0.38, "CHC*": 0.086}, "one_of_its_routes": "Ir(CH2CHCH2)3(g) → Ir(s) + 3 CHCHC* + 9/2 H2(g)", "steps": [{"step": "Ir(CH2CHCH2)3(g) → Ir(CH2CHCH2)3*", "values": "as above"}, {"step": "Ir(CH2CHCH2)3* → Ir(CH2CHCH2)2* + CH2CHCH2*", "values": "as above"}, {"step": "Ir(CH2CHCH2)2* → Ir(CH2CHCH2)(CH2CHCH)* + H*", "values": "as above"}, {"step": "Ir(CH2CHCH2)(CH2CHCH)* → Ir(CH2CHCH2)* + CH2CHCH*", "values": "as above"}, {"step": "Ir(CH2CHCH2)* → Ir(CH2CHCH)* + H*", "rev-vdW-DF2": [0.27, 0.88, 4.0, 5.5, 6.5], "r²SCAN+rVV10": [0.2, 0.84, 4.5, 5.8, 6.8], "optB88-vdW": [0.33, 0.98, 3.0, 4.6, 5.7], "RPBE": [0.59, 1.18, 0.8, 2.8, 4.2], "bonds_at_the_saddle": "C–H 1.45 Å", "log10_prefactor": 13.2}, {"step": "Ir(CH2CHCH)* → Ir* + CH2CHCH*", "rev-vdW-DF2": [0.17, 0.84, 3.4, 4.9, 6.0], "r²SCAN+rVV10": [0.16, 0.88, 3.0, 4.6, 5.7], "optB88-vdW": [0.22, 0.88, 3.0, 4.6, 5.7], "RPBE": [0.46, 1.17, 0.0, 2.1, 3.6], "bonds_at_the_saddle": "Ir–C 2.78 Å", "log10_prefactor": 12.3}, {"step": "CH2CHCH2* → CH2CCH2* + H*", "values": "as above"}, {"step": "CH2CCH2* → CH2CCH* + H*", "values": "as above"}, {"step": "CH2CHCH* → CH2CHC* + H*", "times": "2", "values": "as above"}, {"step": "CH2CCH* → CH2C* + CH*", "values": "as above"}, {"step": "CH2CHC* → CHCHC* + H*", "times": "2", "values": "as above"}, {"step": "CH2C* → CHC* + H*", "values": "as above"}, {"step": "CHC* + CH* → CHCHC*", "values": "as above"}, {"step": "2 H* → H2*", "times": "9/2", "values": "as above"}, {"step": "H2* → H2(g)", "times": "9/2", "values": "as above"}, {"step": "Ir* → Ir(s)", "values": "as above"}]}, "by_thermodynamics": {"about": "Each reactant's most favourable overall reaction by itself or with the film, whatever its rate, among the calculated solids and this network's gases, by rev-vdW-DF2's free energy at 300 °C.", "Ir(CH2CHCH2)3": {"reaction": "Ir(CH2CHCH2)3(g) → Ir(s) + 21/4 C(s) + 15/4 CH4(g)", "electronic energy, and free energy at 200, 300 and 400 °C with each gas at 1 bar, in eV": {"rev-vdW-DF2": [-5.59, -7.32, -7.64, -7.96], "r²SCAN+rVV10": [-5.74, -7.47, -7.79, -8.11], "optB88-vdW": [-5.63, -7.36, -7.69, -8.0], "RPBE": [-5.03, -6.76, -7.09, -7.4]}, "agreement": "The functionals agree on the sign at 300 °C, where they differ by up to 0.70 eV, or 9% of its mean size."}, "CH3CH2I": {"reaction": "CH3CH2I(g) → C(s) + CH4(g) + HI(g)", "electronic energy, and free energy at 200, 300 and 400 °C with each gas at 1 bar, in eV": {"rev-vdW-DF2": [-0.24, -0.93, -1.03, -1.14], "r²SCAN+rVV10": [-0.23, -0.91, -1.02, -1.12], "optB88-vdW": [-0.24, -0.92, -1.03, -1.14], "RPBE": [-0.18, -0.86, -0.97, -1.08]}, "agreement": "The functionals agree on the sign at 300 °C, where they differ by up to 0.06 eV, or 6% of its mean size."}, "H2": "none"}, "decomposition_in_the_gas": {"method": "Single points in Gaussian bases in our DFT code, on PBE0-D3(BJ) structures, for the single steps that a search with the learned potential OrbMol-v2 found likeliest. Saddles have transition-state theory's rates, and bonds that break without one a ceiling, from rejoining at every collision. The rates are for 10 Pa of the vapour in 100 Pa of N2, and are forward ones alone, so less is lost where the products rejoin. Surfaces, chains and routes of several steps aren't counted, and can be far faster. Against 5 measured rates of silanes' and aluminium alkyls' eliminations at high pressure, the rates were off by a mean factor of 18.1 in ωB97M-V, 19.8 in PBE0-D3(BJ) and 86.0 in r²SCAN-D4. As free-energy barriers, in ωB97M-V, 8 differences between them of over 0.2 eV (0.68 on average) were 29% off, and 100% had the right sign. So ωB97M-V missed our pass mark (tenfold, with differences under 50% off and 85% right in sign). No transition metal's rate was checked, nor the slowing at low pressure. These rates aren't in the simulation.", "Ir(CH2CHCH2)3": {"no_result": "It isn't given here."}, "CH3CH2I": {"fastest_at_400_°C": "CH3CH2I → C2H5 + I", "log10 of a ceiling on the calculated channels' forward rate per second at 200, 300 and 400 °C": {"ωB97M-V": [-9.1, -5.1, -2.4], "PBE0-D3(BJ)": [-9.4, -5.3, -2.5], "r²SCAN-D4": [-8.0, -4.2, -1.5], "ωB97M(2)": [-10.2, -6.0, -3.1], "CCSD(T)": [-10.0, -5.8, -3.0]}}, "H2": {"fastest_at_400_°C": "H2 → 2 H", "log10 of a ceiling on the calculated channels' forward rate per second at 200, 300 and 400 °C": {"ωB97M-V": [-39.8, -31.6, -25.8], "PBE0-D3(BJ)": [-38.0, -30.1, -24.5], "r²SCAN-D4": [-39.4, -31.3, -25.6], "ωB97M(2)": [-39.8, -31.6, -25.8], "CCSD(T)": [-40.2, -31.9, -26.1]}}}}, "simulated_growth": {"about": "Simulated every 25 °C. Growth is the metal's atoms a nm² in the last cycle, and counts from 0.15. It's unlimited, as in chemical vapour deposition, if it's over 30 or if a dose of the precursor by itself still deposits over a quarter as much after 200 to 1,900 s of it, on the shared steps, which lack any traps or routes that this cycle's add. That deposit may then still be changing, by tenfold or more. What one reactant deposits otherwise is named at about that share, and etching is a net loss of the metal. Such rates assume an endless supply of gas. Self-limited growth needn't be saturated, since the cycle may clear the residues that stop a reactant by itself. A window is where growth is self-limited, the metal's share of the deposit is within 9 at.% of the film's, the precursor doesn't go on depositing with its residues, and no foreign solid is named. One is named only if it's favoured at the end of every dose (in unlimited growth, of the precursor's), among the elements and the incomplete set of compounds, nearly all binary, that were calculated. The face also has to hold over one atom a nm² of each of its foreign elements, even if only in whole ligands, so a solid may be favoured within a window too. Of several, the one that gains most for each of its atoms is named, though another may be more stable. Wherever growth passed those tests as self-limited, up to five cycles were also run with the precursor's dose 100 times as long, and likewise with that of any co-reactant with Al or Zn. The precursor's part of a deposit is its metal, and that co-reactant's is all the rest. Unless that part was then under 4.5 atoms a nm², or under 7.5 times the usual growth, whole runs followed with the dose 10 and 100 times as long, and one that swings gives its mean. A rise from one length to the next is steep if each usual dose's length adds over 0.15 atoms a nm², and over a quarter of the usual growth. Growth doesn't count as self-limited where that part passes 45 atoms a nm² (80 for the precursor on a metal, with a co-reactant of Si or B, or with one of Al or Zn where the precursor alone deposits under 0.15) with or after a steep rise, even if it then levels off. Where the hundredfold dose gave under 45, but over 13.5 and over 22.5 times the usual growth, a dose 1,000 times as long was run too, which counts only if its own rise is steep. All those runs start from the clean face, which a longer dose can poison sooner, so a rise can be missed. The amounts are given up to 400 °C, and not for the further runs. All four functionals put every checked deposition from a halide, a carbonyl or RuO4 too far uphill, by about half of its enthalpy's mean size, so a lack of growth, or etching, may be false even where they agree.", "doubt": "As the precursor lands, a ligand already lets go of much of its hold on the metal, so its binding includes that, and its first barriers aren't those of the whole molecule. Whether a search finds such a form is partly chance, and can make similar precursors' binding differ by over 2 eV. The precursor's carbon has no sink in the model's main runs, so any that stays shuts the face, and limits the growth by assumption. A lack of deposition by the precursor alone, or a window's upper end, is therefore no sign that it's stable. In the other limit, if its carbon can also become graphite with no barrier, which may be too easy, the precursor alone first goes on depositing at 200 °C in rev-vdW-DF2. Only bare C atoms and chains become graphite, so any other fragments can jam the face, and delay that by over 100 K. Whether rev-vdW-DF2 has a window rests on which adsorbates are assumed to crowd each other.", "rev-vdW-DF2": {"outcomes": {"50 °C": "no growth of Ir", "75 to 400 °C": "self-limited growth, with solid C favoured", "425 to 650 °C": "unlimited growth, with solid C favoured"}, "°C": [100, 150, 200, 250, 300, 350, 400], "Ir in a cycle": [0.25, 0.34, 0.81, 0.9, 1.0, 1.1, 1.2], "Ir from the precursor alone, with no sink for its carbon": [0, 0, 0.0084, 0.017, 0.035, 0.084, 0.23], "Ir from the precursor alone, if its residues can form solids, and its carbon graphite, with no barrier": [0, 0, 2.0, 4.4, 37, 570, 6700], "atoms a nm² in a cycle with longer doses of Ir(CH2CHCH2)3": {"350 °C": {"times as long": [1, 10, 100], "Ir": [1.1, 1.8, 8.4]}, "375 °C": {"times as long": [1, 10, 100], "Ir": [1.1, 2.2, 13]}, "400 °C": {"times as long": [1, 10, 100], "Ir": [1.2, 2.9, 19]}}, "C left in broken ligands by its first dose": [9.0, 12, 12, 12, 12, 11, 10], "at_50_°C_where_the_cycles_give_no_growth": {"left_on_each_nm2": {"I*": 6.8, "H*": 3.1, "Ir(CH2CHCH2)(CH2CCH2)*": 1.8, "CH3C*": 0.8}, "most_limiting_step": "Ir(CH2CHCH2)* → Ir* + CH2CHCH2*, in the dose and purge of CH3CH2I. Its barrier on the bare face is 1.07 eV. Made ten times faster both ways, it raises the growth a few cycles later from 0.0021 to 0.015, the most of 17 tried that pile up no residue. Over the last 20 of 200 more cycles the mean growth is 0.041 with that haste, and 0.0025 without. It makes a bare adatom, which real growth may not need."}}, "r²SCAN+rVV10": {"outcomes": {"50 to 75 °C": "no growth of Ir", "100 to 300 °C": "self-limited growth", "325 to 650 °C": "unlimited growth, with solid C favoured"}, "°C": [100, 150, 200, 250, 300, 350, 400], "Ir in a cycle": [0.49, 1.3, 1.3, 1.4, 1.7, 1.9, 2.2], "Ir from the precursor alone, with no sink for its carbon": [0.028, 0, 0, 0.026, 0.2, 0.69, 1.1], "Ir from the precursor alone, if its residues can form solids, and its carbon graphite, with no barrier": [0.028, 0, 0, 1.7, 4.9, 49, 570], "atoms a nm² in a cycle with longer doses of Ir(CH2CHCH2)3": {"300 °C": {"times as long": [1, 10, 100], "Ir": [1.7, 3.4, 20]}}, "C left in broken ligands by its first dose": [8.7, 12, 13, 12, 12, 12, 12], "at_75_°C_where_the_cycles_give_no_growth": {"left_on_each_nm2": {"H*": 7.4, "I*": 3.8, "Ir(CH2CHCH2)(CH2CCH2)*": 1.7, "CH3C*": 0.69}, "most_limiting_step": "Ir(CH2CHCH2)* → Ir* + CH2CHCH2*, in the dose and purge of CH3CH2I. Its barrier on the bare face is 1.11 eV. Made ten times faster both ways, it raises the growth a few cycles later from 0.0085 to 0.023, the most of 18 tried that pile up no residue. Over the last 20 of 200 more cycles the mean growth is 0.022 with that haste, and 0.0085 without. It makes a bare adatom, which real growth may not need."}}, "optB88-vdW": {"outcomes": {"50 °C": "no growth of Ir", "75 °C": "no growth of Ir, with solid C favoured", "100 °C": "self-limited growth, with solid C favoured", "125 to 150 °C": "no growth of Ir, with solid C favoured", "175 to 375 °C": "self-limited growth, with solid C favoured", "400 to 650 °C": "unlimited growth, with solid C favoured"}, "°C": [100, 150, 200, 250, 300, 350, 400], "Ir in a cycle": [0.26, 0.11, 0.64, 0.91, 1.0, 1.2, 1.5], "Ir from the precursor alone, with no sink for its carbon": [0, 0, 0, 0.0094, 0.035, 0.14, 0.59], "Ir from the precursor alone, if its residues can form solids, and its carbon graphite, with no barrier": [0, 0.0062, 0.85, 4.1, 30, 450, 5000], "atoms a nm² in a cycle with longer doses of Ir(CH2CHCH2)3": {"350 °C": {"times as long": [1, 10, 100], "Ir": [1.2, 2.2, 12]}, "375 °C": {"times as long": [1, 10, 100], "Ir": [1.3, 3.3, 24]}}, "still_changing_in_the_last_cycle": "75 °C", "earlier_cycles_that_did_grow_where_the_last_doesn't,_if_ten_or_more": {"75 °C": 45}, "C left in broken ligands by its first dose": [8.8, 12, 12, 12, 12, 11, 9.3], "at_75_°C_where_the_cycles_give_no_growth": {"left_on_each_nm2": {"I*": 5.4, "CH3C*": 3.8, "Ir(CH2CHCH2)*": 0.63, "CHCHC*": 0.63}, "most_limiting_step": "None was confirmed. Making Ir(CH2CHCH2)* → Ir(CH2CCH2)* + H* ten times faster both ways raises the growth a few cycles later from 0.12 to 0.22, the most of 24 tried that pile up no residue, but that gain fades. Over the last 20 of 200 more cycles the mean growth is 0.11 with that haste, and 0.084 without. No other step was followed so long."}}, "RPBE": {"outcomes": {"50 to 125 °C": "no growth of Ir", "150 to 525 °C": "no growth of Ir, with solid C favoured", "550 to 650 °C": "no growth of Ir"}, "°C": [100, 150, 200, 250, 300, 350, 400], "Ir in a cycle": [0, 0, 0, 0, 0, 0, 0], "Ir from the precursor alone, with no sink for its carbon": [0, 0, 0, 0, 0, 0, 0], "Ir from the precursor alone, if its residues can form solids, and its carbon graphite, with no barrier": [0, 0, 0, 0, 0, 0, 0], "C left in broken ligands by its first dose": [0, 0, 0, 0, 0, 0.0058, 0.012], "at_400_°C_where_the_cycles_give_no_growth": {"left_on_each_nm2": {"C*": 2.5}, "most_limiting_step": "Ir(CH2CHCH2)3* → Ir(CH2CHCH2)2(CH2CCH2)* + H*, in the dose and purge of Ir(CH2CHCH2)3. Its barrier on the bare face is 0.49 eV. Made ten times faster both ways, it raises the growth a few cycles later from 0.00055 to 0.0054, the most of 38 tried that pile up no residue. Over the last 20 of 200 more cycles the mean growth is 0.0054 with that haste, and 0.00055 without."}}, "rev-vdW-DF2, if every adsorbate crowds every other": {"50 °C": "no growth of Ir", "75 to 150 °C": "no growth of Ir, with solid C favoured", "175 to 350 °C": "self-limited growth, with solid C favoured", "375 °C": "self-limited growth", "400 to 650 °C": "unlimited growth, with solid C favoured"}, "rev-vdW-DF2, if a metal atom can join or leave the film with one halogen, as at a kink": {"50 °C": "no growth of Ir", "75 to 400 °C": "self-limited growth, with solid C favoured", "425 to 650 °C": "unlimited growth, with solid C favoured"}}, "one_simulated_cycle": {"about": "Cycle 3 of rev-vdW-DF2's simulation at 250 °C, on each nm². Only the largest amounts are given.", "doses": [{"dose": "Ir(CH2CHCH2)3", "gases_given_off_less_taken_up": {"H2(g)": 3.6, "Ir(CH2CHCH2)3(g)": -0.9}, "left_after_its_purge": {"I*": 4.4, "CHCHC*": 3.3, "CH*": 1.3}}, {"dose": "CH3CH2I", "gases_given_off_less_taken_up": {"CH3CH2I(g)": -60, "C2H4(g)": 60, "H2(g)": 29, "I2(g)": 27, "HI(g)": 3.5, "CH2CCH2(g)": 0.093, "C2H2(g)": 0.02}, "left_after_its_purge": {"I*": 6.8, "CHCHC*": 3.5, "CH*": 1.1}}, {"dose": "H2", "gases_given_off_less_taken_up": {"H2(g)": -12, "CH4(g)": 6.0, "HI(g)": 2.4, "C2H4(g)": 1.1, "CH2CCH2(g)": 0.016}, "left_after_its_purge": {"I*": 4.4, "CH*": 1.8, "C*": 1.4}}]}, "simulated_window_up_to_400_°C": {"rev-vdW-DF2": "none", "r²SCAN+rVV10": "100 to 300 °C", "optB88-vdW": "none", "RPBE": "none", "agreement": "The functionals disagree on whether there is one.", "rev-vdW-DF2, if every adsorbate crowds every other": "375 °C", "rev-vdW-DF2, if a metal atom can join or leave the film with one halogen, as at a kink": "none", "what the precursor's own deposition leaves of each window if its carbon can also become graphite with no barrier": {"r²SCAN+rVV10": "100 to 225 °C"}, "self-limited growth, without the window's other conditions": {"rev-vdW-DF2": "75 to 400 °C", "r²SCAN+rVV10": "100 to 300 °C", "optB88-vdW": "100 and 175 to 375 °C", "RPBE": "none"}}}